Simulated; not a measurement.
{"formula": "InGa2", "space_group": "I4/mmm", "property": "plasma frequency and Fermi velocity", "method": {"name": "r²SCAN", "program": "The DFT code and BoltzTraP2 26.3.1", "known_error": "In our tests on 28 metals, its plasma frequencies missed the measured ones by 13% in the median and were mostly too high, most of all in the magnets Fe and FeSn, at 1.7 and 2.6 times the measured."}, "notes": ["BoltzTraP2 interpolated the bands from 5061 irreducible k-points. The sums over the Fermi surface are at 300 K, without spin–orbit coupling. The plasma frequency is Drude's, unscreened. All electrons are taken to have one mean free path λ, which isn't calculated. Correlations that make electrons heavier are left out."], "values": {"plasma_frequency_eV": 10.71, "rms_fermi_velocity_1e5_m_per_s": 15.5, "resistivity_times_mean_free_path_1e-16_ohm_m2": 6.91, "lowest_plasma_frequency_eV": 9.51, "highest_plasma_frequency_eV": 11.26, "resistivity_times_mean_free_path_along_best_axis_1e-16_ohm_m2": 6.33, "resistivity_times_mean_free_path_along_worst_axis_1e-16_ohm_m2": 8.47}, "structure": {"cell": {"a": 3.157, "c": 12.491}, "sites": [["In", "2a", 0, 0, 0], ["Ga", "4e", 0, 0, 0.321]], "relaxed_in": "r²SCAN", "starting_structure": "a calculated one from the Alexandria database"}, "ground_state": {"method": "r²SCAN", "program": "dft", "energy_above_hull_meV_per_atom": 120, "magnetic_order": "none"}, "notes_on_the_results": {"notes": ["The plasma frequency is 11.26 eV in the ab plane and 9.51 along c, with a root mean square of 10.71. On their own k-mesh, these sums have 0.38 states per eV and atom at the Fermi level.", "The resistivity times λ is 6.33 × 10⁻¹⁶ Ω m² in the ab plane and 8.47 along c, with a harmonic mean of 6.91.", "The remaining notes are on the crystal's structure and ground state.", "Another structure of this formula, one from Alexandria in space group C2/m, lies 58 meV per atom below the crystal."]}, "run_times": {"this_property": ["r²SCAN single point with band energies, 7 runs (3 atoms, 800 k-points): from 7 s (bands at 108 k-points) to 15 s (bands at 320 k-points) on 4 vCPUs (Intel Xeon), summing to 92 s.", "r²SCAN single point with band energies, 3 runs (3 atoms, 800 k-points): from 7 s (bands at 2,531 k-points) to 17 s (bands at 2,530 k-points) on 16 vCPUs (Intel Xeon), summing to 37 s.", "BoltzTraP2, band interpolation and Boltzmann transport, 4 runs (3 atoms): from 9 s (4 bands, 108 irreducible k-points) to 25 s (5 bands, 1,826 irreducible k-points) on 4 vCPUs (AMD EPYC), summing to 56 s.", "BoltzTraP2, band interpolation and Boltzmann transport (3 atoms, 5 bands, 5,061 irreducible k-points): 1.9 min on 32 vCPUs (Intel Xeon).", "Together these used 79 vCPU-minutes."]}}